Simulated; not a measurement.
{"series": "Cu(Me-amd)* → Cu* + Me-amd* (Me-amd is N,N'-dimethylacetamidinate, C4H9N2) on θ-CuAl₂(001)", "what_changes": "the layer that covers the face", "about": "These values are gathered from the members' own records, and the series may have further members that aren't given here. A pair of members is compared in the methods that have both. The methods disagree on it if two put it in opposite orders, each by more than any stated margin, and it's otherwise too close to tell if one is within that margin. Signs are counted likewise. A percentage is null where the mean size is within the margin. Agreement between methods doesn't show that they're right.", "quantities": [{"quantity": "the top above the free molecule, in eV", "methods_and_checks": ["Plane-wave PAW DFT. rev-vdW-DF2 made the structures and vibrations, from starts that learned potentials proposed, and r²SCAN+rVV10, optB88-vdW and RPBE are single points on those structures. optB88-vdW is close kin to rev-vdW-DF2, so their agreement shows little. RPBE has no dispersion, so it binds large fragments too weakly, to the slab and to each other. A star marks what is adsorbed. Energies are electronic, with no zero-point energy unless they say so. PET-MAD ran with D3 dispersion. A covered cell keeps its whole layer, and no barrier to getting through that is counted. Against 15 barriers of small molecules on Ru, Rh, Ir and NiAl, derived from measurements (three are those of functionals that match molecular beams, one of them RPBE), the mean absolute error was 0.41 eV (46% of the mean size) in rev-vdW-DF2, 0.50 (55%) in r²SCAN+rVV10, 0.35 (39%) in optB88-vdW and 0.16 (18%) in RPBE. On average rev-vdW-DF2 put the 7 from the gas 0.56 eV (77%) too low, the 5 splittings on the surface 0.29 eV (31%) too low and the 3 recombinations 0.28 eV (22%) too high. In rev-vdW-DF2, 29 differences between them of over 0.2 eV (0.87 on average) were 58% off, and 86% had the right sign. So rev-vdW-DF2 missed our pass mark (0.2 eV and 25%, with differences under 50% off and 85% right in sign). RPBE met it. Trends between faces are barely tested. No measured case had a halogen, a precursor or a large ligand, or was on Mo or a silicide. That check is of clean faces. Among spectators only two values were checked, water's binding among O on Ru and CO's barrier to burning among O on Rh (with 0.44 of a layer, against the measured 0.5), and the mean absolute error was 0.18 eV (20% of the mean size) in rev-vdW-DF2, 0.33 (37%) in r²SCAN+rVV10, 0.18 (21%) in optB88-vdW and 0.27 (30%) in RPBE. These are too few for a pass."], "members": [{"member": "none", "rev-vdW-DF2": -4.16, "r²SCAN+rVV10": -4.48, "optB88-vdW": -4.27, "RPBE": -2.99}, {"member": "Me-amd*, 4 in the cell, or 2.2 a nm² (Me-amd is N,N'-dimethylacetamidinate, C4H9N2)", "note": "Its own record lists doubts. ", "rev-vdW-DF2": -4.17, "r²SCAN+rVV10": -4.72, "optB88-vdW": -4.39, "RPBE": -2.08}, {"member": "CH3CH(CH2)CH3*, 4 in the cell, or 2.7 a nm² (CH3CH(CH2)CH3 is isobutyl, C4H9)", "note": "Its own record lists doubts.", "rev-vdW-DF2": -4.34, "r²SCAN+rVV10": -4.92, "optB88-vdW": -4.52, "RPBE": -2.13}, {"member": "C2H5*, 9 in the cell, or 6.2 a nm²", "note": "Its own record lists doubts. ", "rev-vdW-DF2": -2.15, "r²SCAN+rVV10": -2.89, "optB88-vdW": -2.31, "RPBE": 0.62}, {"member": "CH3*, 10 in the cell, or 6.8 a nm²", "note": "Its own record lists doubts. ", "rev-vdW-DF2": -3.29, "r²SCAN+rVV10": -3.87, "optB88-vdW": -3.39, "RPBE": -0.89}, {"member": "Al*, 23 in the cell, or 15.7 a nm²", "note": "Its own record lists doubts.", "rev-vdW-DF2": -4.38, "r²SCAN+rVV10": -4.92, "optB88-vdW": -4.41, "RPBE": -3.15}, {"member": "H*, 24 in the cell, or 16.4 a nm²", "note": "Its own record lists doubts. ", "rev-vdW-DF2": -4.15, "r²SCAN+rVV10": -4.84, "optB88-vdW": -4.08, "RPBE": -2.37}, {"member": "Cu*, 32 in the cell, or 21.9 a nm²", "note": "Its own record lists doubts. ", "r²SCAN+rVV10": -4.68, "optB88-vdW": -3.73, "RPBE": -2.04}]}]}